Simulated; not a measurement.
{"formula": "Cr3RhTe8", "space_group": "R-3m", "property": "Bader charges", "method": {"name": "r²SCAN+rVV10, with Bader's analysis of the density", "program": "our DFT code", "known_error": "In our tests on over 100 crystals, our DFT code's and VASP's mean charges of an element differed by 0.01 e in the median, and by about 0.3 e at most, in perchlorates, where our DFT code's match a calculation with all the electrons."}, "notes": ["Sites are numbered by element in the order of the structure's list, and are given only where an element's atoms differ by 0.05 e or more.", "A Bader charge is not an oxidation state: in a salt it's usually smaller, and in an alloy it also counts how the atoms share the space.", "Our own script averages the atoms' charges, and gives any maximum of the density on a bond between two like atoms of a non-metal or metalloid to those atoms.", "Electrons between the atoms, as in an electride, count as an atom's unless the density has a maximum there.", "The values leave out spin–orbit coupling.", "The remaining notes are on the crystal's structure and ground state.", "r²SCAN+rVV10 can give a metal moments that are too large, or that the real one lacks, and can choose the wrong order."], "structure": {"cell": {"a": 7.532, "c": 19.215}, "sites": [["Cr", "9d", 0.5, 0, 0.5], ["Rh", "3b", 0, 0, 0.5], ["Te", "6c", 0, 0, 0.2495], ["Te", "18h", 0.1651, 0.8349, 0.5817]], "relaxed_in": "r²SCAN+rVV10", "starting_structure": "a calculated one from the Alexandria database"}, "values": {"mean_charges_e": {"Cr": 0.92, "Rh": -0.15, "Te": -0.33}, "charges_of_unlike_sites_e": {"Te1": -0.46, "Te2": -0.28}, "mean_basin_volumes_Å3": {"Cr": 11.8, "Rh": 17.3, "Te": 32.8}}, "ground_state": {"method": "r²SCAN+rVV10", "program": "our DFT code", "energy_above_hull_meV_per_atom": 67, "magnetic_order": "ferromagnetic"}, "notes_on_the_results": {"notes": ["The remaining notes are on the crystal's structure and ground state.", "The crystal's relaxation began in space group C2/m with 12 atoms in the primitive cell, and ended within 0.03 Å of the higher symmetry of space group R-3m."]}, "run_times": {"this_property": ["Our DFT code, r²SCAN+rVV10 single point with Bader charges (12 atoms, 384 k-points, spin-polarised): 62 s on 16 vCPUs (AMD EPYC)."]}}